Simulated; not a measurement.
{"formula": "Ca2BiVO6", "space_group": "Cmc2_1", "property": "point defect", "of": {"defect": "V vacancy"}, "method": {"name": "r²SCAN supercell at one k-point, searched from several starting structures in PBEsol, corrected for its size, and set against HSE06's band edges", "program": "VASP 6.6.1, with our DFT code for the band edges and the permittivity, and pydefect 0.10.1 for the correction", "known_error": "This sort of defect wasn't checked systematically, but donors' levels deeper than 0.1 eV were 0.4 eV from measured ones on average, and anion vacancies' 0.6 eV; formation energies were 0.5 eV off for Schottky and Frenkel pairs, nearly all in halides, and a like calculation of neutral oxygen vacancies was 0.8 eV off."}, "notes": ["Charges from +3 to −5 were calculated, in a supercell of 80 atoms whose images lie 10.5 Å apart. There, at one mean-value k-point, away from Γ, VASP relaxed 71 defect structures with PBEsol, and then, with r²SCAN, the best at each charge that the defect held. A relaxation stops, often at its first step in the second functional, once it is predicted to gain under 4 meV more in the first or 8 meV in the second, and that gain is counted. One that runs out of steps may have up to 50 meV left. The size correction (after Kumagai and Oba) uses a static permittivity of 9.9 to 15.7 by axis.", "Each charge's spin was chosen at a k-point that splits degenerate levels, and in PBEsol unless another came close there, so a higher one may be the true one. Only the nearest neighbours are listed, so longer bonds may be left out."], "caution": "Some of these results are doubtful; see the notes after them.", "values": {"stable_charges": null, "transition_levels": null, "formation_energy_with_fermi_level_at_valence_band_top_eV": null, "formation_energy_with_fermi_level_in_mid_gap_eV": null}, "structure": {"cell": {"a": 8.877, "b": 11.937, "c": 5.545}, "sites": [["Ca", "8b", 0.1965, 0.1064, 0], ["Bi", "4a", 0, 0.4099, 0.0139], ["V", "4a", 0, 0.1836, 0.4523], ["O", "4a", 0, 0.0534, 0.3216], ["O", "4a", 0, 0.1825, 0.7621], ["O", "8b", 0.1525, 0.496, 0.7532], ["O", "8b", 0.1559, 0.2475, 0.3343]], "relaxed_in": "r²SCAN", "starting_structure": "a calculated one from the Materials Project"}, "ground_state": {"method": "r²SCAN", "program": "our DFT code", "energy_above_hull_meV_per_atom": 0, "magnetic_order": "none"}, "notes_on_the_results": {"notes": ["The band edges are HSE06's, by our DFT code, 4.2 eV apart. Aligned by the mean electrostatic potential, HSE06's valence-band top lies 0.43 eV below r²SCAN's, and its conduction-band bottom 0.55 eV above r²SCAN's, whose gap is 3.22 eV with the supercell's settings. These values leave out spin–orbit coupling, which hardly changes the ground state's gap. Unless it is said below, a deep level stays put while those edges move, so its depth changes by that edge's shift.", "The defect's levels aren't settled, since at a charge of −1 a run didn't finish or didn't settle.", "The study goes on without counting those runs of the defect, so none of the numbers below is settled. As the Fermi level rises through the gap, the defect's charge goes from +2 to +1, then −1, then −3, then −4, then −5. (+2/+1) lies 0.53 eV above the valence-band top and 3.67 eV below the conduction-band bottom. (+1/−1) isn't settled: at a charge of 0, its hole might trap itself in so polar a crystal, and no distortion that would trap it was calculated. Whatever that state's energy, the charges +1 and −1 cross 1.49 eV above the valence-band top and 2.72 eV below the conduction-band bottom, so the acceptor level is at least that deep. The charge of +1 may not be stable at all, since the state at a charge of 0 may lie lower. (−1/−3) isn't settled: at a charge of −2, its hole might trap itself in so polar a crystal, and no distortion that would trap it was calculated. Whatever that state's energy, the charges −1 and −3 cross 1.86 eV above the valence-band top and 2.34 eV below the conduction-band bottom. The charge of −1 may not be stable at all, since the state at a charge of −2 may lie lower. (−3/−4) isn't settled: it comes out 2.56 eV above the valence-band top and 1.65 eV below the conduction-band bottom, but would move towards the trapped hole's level by as much as that one is too deep. The crossing (−3/−5) doesn't depend on that, and lies 3.10 eV above the valence-band top. (−4/−5) lies 3.63 eV above the valence-band top and 0.57 eV below the conduction-band bottom: its hole traps itself on a pair of O that were 3.00 Å apart. That comes from the closed shell's own orbital, counted from the band edge, which avoids the self-interaction that spreads such a carrier. This level moves with that edge, so HSE06's shift is no part of its depth.", "At a charge of −5, its 4 nearest O (at first 1.71 Å away) move by 0.4 to 0.6 Å outwards. At a charge of −3, one O atom nearby moves 1.2 Å away from the site, and then has 1 V at 2.01 Å, 4 Ca at 2.43 Å and 2 O at 2.43 Å, while 3 other O atoms move 0.6 to 0.8 Å, and two O have formed a bond of 1.52 Å. At a charge of −1, one O atom nearby moves 1.6 Å, into the empty site, and then has 2 O at 1.48 Å. At a charge of +1, with two unpaired electrons and 84% of the atoms' spin on three O, one O atom nearby moves 2.0 Å, into the empty site, and then has 1 O at 1.31 Å, while one other O atom moves 1.6 Å, and 4 atoms have between them formed 2 O–O bonds of 1.31 to 1.38 Å. At a charge of +2, with one unpaired electron and 64% of the atoms' spin on two O, one O atom nearby moves 1.8 Å, into the empty site, and then has 1 O at 1.29 Å, while one other O atom moves 1.6 Å, and 4 atoms have between them formed 2 O–O bonds of 1.30 Å. At a charge of −4 the defect has the trapped hole. It is shared by two O, which close from 3.00 to 2.48 Å and hold 45% of its orbital each. Farther out, one O at 3.41 Å moves most, by 0.70 Å.", "Formation energy, not settled: 3.69 eV with the Fermi level in mid-gap (2.78 eV at the valence-band top and −4.83 eV at the conduction-band bottom), under the conditions of growth that favour the defect most, with a chemical potential, counted from the element at 0 K, of −8.06 eV for V, in equilibrium with O₂ gas at 1000 K and 1 bar, solid CaBi₂O₄ from the Materials Project and solid CaO from the Materials Project. Under the conditions that favour it least, it costs 4.33 eV more. Where the energy is below zero, the defect would form until it had moved the Fermi level.", "At a charge of −4 the defect can capture an electron from the conduction-band bottom, which frees 0.57 eV. Its luminescence isn't settled, since its levels aren't, so these numbers are only for information. The atoms then move, by 9.2 amu^½ Å in mass-weighted distance, and give 0.33 eV to phonons, so the emission peaks at 0.24 eV. By the forces that set off that motion, the phonons' mean energy is 67 meV, and so the Huang–Rhys factor is 4.9. That makes the band 0.35 eV wide at half its height in the cold, and 0.38 eV at 300 K. The two states' parabolas cross 0.05 eV up, which is the classical barrier to capture without light. Any error in HSE06's gap passes into these energies.", "At a charge of −1 at least one starting structure didn't settle, or rearranged the whole cell, and is left out. At a charge of −3 or above, the vacancy's holes can bond the anions around it in many ways. So further starting structures brought those anions together, or moved one towards the empty site. The most promising new structures, if any, were also relaxed in r²SCAN, and count where it finds them clearly lower. A still lower one isn't ruled out. At a charge of −5 the correction for the cell's size is 3.7 eV. It takes the charge as a point, and hasn't been tested here at so high a charge, so what rests on that state is less sure than usual.", "These further numbers aren't settled. States at a charge of 0 and −2 aren't counted, since this method can't put a further, loosely held hole on the same footing as the trapped first one. If they are counted, then by r²SCAN's own states, at +3, +2, +1, 0, −1, −2, −3, −4 and −5, without the trapped one, (+1/0) lies 1.21 eV above the valence-band top, (0/−2) lies 1.75 eV above the valence-band top, the metastable (0/−1) lies 1.76 eV above the valence-band top and (−2/−3) lies 1.99 eV above the valence-band top.", "The remaining notes are on the crystal's structure and ground state.", "Without spin–orbit coupling, a wide gap in r²SCAN of an oxide of Bi is typically within about 10% of the measured edge of absorption."]}, "run_times": {"this_property": ["Our DFT code, r²SCAN single point (20 atoms, 36 k-points): 10 s on 4 vCPUs (AMD EPYC 9R45).", "Our DFT code, HSE06 single point with band energies (20 atoms, 36 k-points, bands at 4 k-points): 1.8 min on 16 vCPUs (AMD EPYC).", "Our DFT code, r²SCAN single point with band energies (20 atoms, 64 k-points, bands at 4 k-points): 21 s on 4 vCPUs (Intel Xeon 6975P-C).", "Our DFT code, r²SCAN DFPT Γ-point phonons, permittivity and Born charges with their ground state (20 atoms, 36 k-points, further k-points of its own for the field's response): 6 s on one H100 GPU.", "pydefect, finite-size charge corrections, 87 runs: 2 to 4 s each on 4 vCPUs, summing to 3.9 min.", "Its runs, timed or not, include those on the perfect crystal, and any on an element, but not those behind its hull of competing phases."]}}